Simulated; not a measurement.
{"formula": "Ba3YRu2O9", "space_group": "P6_3/mmc", "property": "surface energy and band edges", "of": {"face": "(1 0 -1 2)", "terminations": ["Y2Ru2O7 (out of Y2Ru2O8), with Ba at 0.57 Å beneath it as cut", "O (out of Y2Ru2O8), with Ba at 0.52 Å beneath it as cut"]}, "method": {"name": "r²SCAN on a slab", "program": "dft"}, "notes": ["The cut shares one plane's atoms unevenly between the two sides, and a face that ends in a whole plane can have very different values.", "The cut breaks 22.9 Ba–O (2.85 to 3.15 Å), 3.8 Ru–O (1.93 to 2.04 Å), 3.8 Y–O (2.21 Å) and 1.0 Ru–Ru (2.55 Å) bonds per nm², for the two new faces together.", "The slab's two sides differ, so its energy and stress are their means, and any pair of numbers is in the order of the terminations.", "The slab is bare and stoichiometric. A learned potential (PET-OMat) chose its cut.", "The remaining notes are on the crystal's structure and ground state.", "r²SCAN can choose the wrong magnetic order, or give one to a crystal that really has none."], "caution": "Some of these results are doubtful; see the notes after them.", "values": {"mean_surface_energy_J_per_m2": null, "ionisation_energy_eV": null, "electron_affinity_eV": null}, "structure": {"cell": {"a": 5.911, "c": 14.463}, "sites": [["Ba", "2b", 0, 0, 0.25], ["Ba", "4f", "1/3", "2/3", 0.0982], ["Y", "2a", 0, 0, 0], ["Ru", "4f", "1/3", "2/3", 0.6617], ["O", "6h", 0.5111, 0.0222, 0.25], ["O", "12k", 0.1757, 0.3514, 0.5886]], "relaxed_in": "r²SCAN", "starting_structure": "a calculated one from the Materials Project", "slab": {"atoms": 150, "thickness_A": 20.9, "surface_cell": {"a": 5.91, "b": 17.72, "gamma": 90.0}}}, "ground_state": {"method": "r²SCAN", "program": "dft", "energy_above_hull_meV_per_atom": 0, "magnetic_order": "antiferromagnetic"}, "notes_on_the_results": {"notes": ["As cut, the slab has an electric field inside, from a polar cut or from charge that passes between its sides, and it wasn't relaxed. Another termination of this face needn't have one. Such a field tilts a slab's levels, and makes its energy depend on its thickness. So its figures are unreliable, and none is given as a value.", "The remaining notes are on the crystal's structure and ground state.", "Without a U, the gap in r²SCAN of a compound with moments on an open d shell can be several times too narrow.", "The ground state leaves out spin–orbit coupling, which is strong on Ru, and can change or remove the moments, and with them the order and any gap."], "on_the_method": {"known_error": "None applies, since it gives no value."}}, "run_times": {"this_property": ["The learned potential PET-OMat, first guess at the structure, which DFT may not use (30 atoms): 9 s on 4 vCPUs (AMD EPYC).", "The learned potential PET-OMat, screening and relaxations of candidate slabs, 5 runs: from 88 s (at most 96 atoms, 1 face) to 13 min (at most 200 atoms, 8 faces) on 16 vCPUs, summing to 21 min.", "r²SCAN single point, 22 runs (spin-polarised): from 16 s (30 atoms, 75 k-points) to 14 min (90 atoms, 40 k-points, cell with vacuum) on 16 vCPUs (AMD EPYC), summing to 97 min.", "r²SCAN single point, 6 runs (150 atoms, 40 k-points, spin-polarised, cell with vacuum): 13 to 31 min each on 32 vCPUs, summing to 2.2 h.", "r²SCAN single point, 2 runs (30 atoms, spin-polarised): 16 s (560 k-points) and 18 s (640 k-points) on one H100 GPU.", "r²SCAN single point, 2 runs (30 atoms, spin-polarised): 3.8 min (90 k-points) and 6.2 min (70 k-points) on 4 vCPUs (Intel Xeon).", "r²SCAN single point, 2 runs (60 atoms, spin-polarised): 50 s (45 k-points) and 74 s (10 k-points, cell with vacuum) on 16 vCPUs (AMD EPYC).", "r²SCAN relaxation in a fixed cell, 10 runs (spin-polarised, cell with vacuum): from 1.7 min (60 atoms, 8 k-points, 6 steps) to 11 min (150 atoms, 8 k-points, 6 steps) on 16 vCPUs (AMD EPYC), summing to 57 min.", "r²SCAN relaxation in a fixed cell, 2 runs (150 atoms, 21 k-points, spin-polarised, cell with vacuum): 13 min (7 steps) and 19 min (9 steps) on 32 vCPUs (AMD EPYC).", "r²SCAN single point with band energies, 4 runs (spin-polarised): from 15 s (30 atoms, 50 k-points, bands at 1 k-point) to 8.1 min (120 atoms, 15 k-points, bands at 18 k-points, cell with vacuum) on 16 vCPUs (AMD EPYC), summing to 21 min.", "r²SCAN single point with band energies (30 atoms, 32 k-points, bands at 1 k-point, spin-polarised): 29 s on 4 vCPUs (AMD EPYC).", "HSE06 single point with band energies (30 atoms, 32 k-points, bands at 2 k-points, spin-polarised): 3.0 min on 16 vCPUs (AMD EPYC).", "HSE06 single point, 3 runs (60 atoms, spin-polarised, cell with vacuum): from 6.5 min (6 k-points) to 11 min (8 k-points) on 16 vCPUs (AMD EPYC), summing to 25 min.", "HSE06 single point, 2 runs (90 atoms, 8 k-points, spin-polarised, cell with vacuum): 30 to 33 min each on 32 vCPUs (Intel Xeon).", "r²SCAN relaxation in a fixed cell (60 atoms, 8 k-points, spin-polarised, cell with vacuum, 9 steps): 2.0 min on 16 vCPUs (AMD EPYC 9R45).", "Together these used 184 vCPU-hours and 34 s of an H100.", "These runs were for 9 cuts of its faces together."]}}